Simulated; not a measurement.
{"formula": "Sr2NiPtN", "space_group": "P4/mmm", "property": "Bader charges", "method": {"name": "r²SCAN, with Bader's analysis of the density", "program": "our DFT code", "known_error": "In our tests on over 100 crystals, our DFT code's and VASP's mean charges of an element differed by 0.01 e in the median, and by about 0.3 e at most, in perchlorates, where our DFT code's match a calculation with all the electrons."}, "notes": ["A Bader charge is not an oxidation state: in a salt it's usually smaller, and in an alloy it also counts how the atoms share the space.", "Our own script averages the atoms' charges, and gives any maximum of the density on a bond between two like atoms of a non-metal or metalloid to those atoms.", "Electrons between the atoms, as in an electride, count as an atom's unless the density has a maximum there.", "The values leave out spin–orbit coupling."], "structure": {"cell": {"a": 5.32, "c": 3.53}, "sites": [["Sr", "2e", 0, 0.5, 0.5], ["Ni", "1a", 0, 0, 0], ["Pt", "1c", 0.5, 0.5, 0], ["N", "1b", 0, 0, 0.5]], "relaxed_in": "r²SCAN", "starting_structure": "a calculated one from the Alexandria database"}, "values": {"mean_charges_e": {"Sr": 1.39, "Ni": 0.13, "Pt": -1.46, "N": -1.46}, "mean_basin_volumes_Å3": {"Sr": 17.7, "Ni": 17.3, "Pt": 33.5, "N": 13.7}}, "ground_state": {"method": "r²SCAN", "program": "our DFT code", "energy_above_hull_meV_per_atom": 57, "magnetic_order": "none"}, "run_times": {"this_property": ["Our DFT code, r²SCAN single point with Bader charges (5 atoms, 882 k-points): 12 s on 4 vCPUs (AMD EPYC)."]}}